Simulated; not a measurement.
{"formula": "Rb3Sc2CrS6", "space_group": "C2/m", "property": "electric field gradients and quadrupole couplings", "method": {"name": "r²SCAN", "program": "dft", "known_error": "In our tests on 74 crystals, none a known magnet or with a U, 83 quadrupole couplings lay typically 10% from the measured ones, but small ones can be far off, and in four salts with nearly degenerate d orbitals Fe's Mössbauer splittings were mostly 1.6 to 3 times too large."}, "notes": ["The gradients are for atoms at rest. Vzz is the tensor's principal value of largest size. A coupling is the size of eQVzz/h, for the isotope's tabulated quadrupole moment Q (Stone, IAEA, INDC(NDS)-0833, 2021). A site's number counts its element's sites in the structure's order.", "The gradients are those of the magnetic state, whose order, uneven filling of the orbitals or slight distortion can give a site a gradient or an asymmetry that the structure's symmetry forbids. Where it makes a site's atoms differ, the largest is given. An NQR line leaves out the hyperfine field of that order, which would split it.", "The remaining notes are on the crystal's structure and ground state.", "r²SCAN can choose the wrong magnetic order, or give one to a crystal that really has none."], "caution": "The crystal's structure or ground state is in some doubt; see the notes after the results.", "values": {"sites": {"Rb1": {"Vzz_1e21_V_per_m2": -10.2, "asymmetry": 0.01, "isotope": "87Rb", "quadrupole_coupling_size_MHz": 32.9, "highest_NQR_line_MHz": 16.5}, "Rb2": {"Vzz_1e21_V_per_m2": -9.99, "asymmetry": 0.02, "isotope": "87Rb", "quadrupole_coupling_size_MHz": 32.3, "highest_NQR_line_MHz": 16.1}, "Sc": {"Vzz_1e21_V_per_m2": 1.08, "asymmetry": 0.05, "Vzz_axis": "at 58° to its shortest bond (to S)", "isotope": "45Sc", "quadrupole_coupling_size_MHz": 5.74, "highest_NQR_line_MHz": 1.23}, "Cr": {"Vzz_1e21_V_per_m2": -0.31, "asymmetry": 0.63, "isotope": "53Cr", "quadrupole_coupling_size_MHz": 1.11, "highest_NQR_line_MHz": 0.59}, "S1": {"Vzz_1e21_V_per_m2": 4.27, "asymmetry": 0.17, "isotope": "33S", "quadrupole_coupling_size_MHz": 7.17, "highest_NQR_line_MHz": 3.6}, "S2": {"Vzz_1e21_V_per_m2": 4.28, "asymmetry": 0.21, "isotope": "33S", "quadrupole_coupling_size_MHz": 7.18, "highest_NQR_line_MHz": 3.62}}}, "structure": {"cell": {"a": 6.559, "b": 11.363, "c": 7.861, "beta": 106.19}, "sites": [["Rb", "2a", 0, 0, 0], ["Rb", "4g", 0, 0.33, 0], ["Sc", "4h", 0, 0.1664, 0.5], ["Cr", "2d", 0, 0.5, 0.5], ["S", "4i", 0.2404, 0, 0.6803], ["S", "8j", 0.2196, 0.3401, 0.6788]], "relaxed_in": "r²SCAN", "starting_structure": "a calculated one from the Alexandria database"}, "ground_state": {"method": "r²SCAN", "program": "dft", "energy_above_hull_meV_per_atom": 20, "magnetic_order": "ferromagnetic", "kind_of_order_is_decided_in_this_method": false}, "notes_on_the_results": {"notes": ["The remaining notes are on the crystal's structure and ground state.", "The magnetic order is undecided, since the lowest states are too close to rank with confidence.", "The gap depends on the order: in r²SCAN and on the same k-points, another state, with opposed spins and no net moment, has a gap that is 0.06 eV wider.", "Without a U, the gap in r²SCAN of a compound with moments on an open d shell can be several times too narrow."]}, "run_times": {"this_property": ["r²SCAN single point with electric field gradients (12 atoms, 160 k-points, spin-polarised): 25 s on 16 vCPUs (Intel Xeon)."]}}